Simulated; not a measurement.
{"formula": "Pt3B2", "space_group": "R-3c", "property": "Bader charges", "method": {"name": "r²SCAN, with Bader's analysis of the density", "program": "our DFT code", "known_error": "In our tests on over 100 crystals, our DFT code's and VASP's mean charges of an element differed by 0.01 e in the median, and by about 0.3 e at most, in perchlorates, where our DFT code's match a calculation with all the electrons."}, "notes": ["A Bader charge is not an oxidation state: in a salt it's usually smaller, and in an alloy it also counts how the atoms share the space.", "Our own script averages the atoms' charges, and gives any maximum of the density on a bond between two like atoms of a non-metal or metalloid to those atoms.", "Electrons between the atoms, as in an electride, count as an atom's unless the density has a maximum there.", "The values leave out spin–orbit coupling."], "structure": {"cell": {"a": 5.91, "c": 12.185}, "sites": [["Pt", "18e", 0.3245, 0, 0.25], ["B", "12c", 0, 0, 0.1509]], "relaxed_in": "r²SCAN", "starting_structure": "a calculated one from the Alexandria database"}, "values": {"mean_charges_e": {"Pt": -0.26, "B": 0.39}, "mean_basin_volumes_Å3": {"Pt": 16.4, "B": 6.2}}, "ground_state": {"method": "r²SCAN", "program": "our DFT code", "energy_above_hull_meV_per_atom": 10, "magnetic_order": "none"}, "run_times": {"this_property": ["Our DFT code, r²SCAN single point with Bader charges (10 atoms, 784 k-points): 33 s on 4 vCPUs (AMD EPYC)."]}}